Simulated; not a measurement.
{"formula": "YMgAu6", "space_group": "C2/m", "property": "orbital make-up of the electronic states", "method": {"name": "r²SCAN, with Löwdin's projections of the states", "program": "our DFT code", "known_error": "In our tests on 61 crystals, our DFT code and VASP agreed within 0.05 eV on a centre and 1 point on a share nine times in ten, but another choice of orbitals often changes a share by 10 to 60% of itself, and typically moves a centre by 0.1 eV, or by 0.3 for an early metal's d and 0.7 for a metal's p."}, "notes": ["Our DFT code projects the states on free atoms' orbitals, made orthogonal by Löwdin's method, and our own script averages over energy, so counts and shares are approximate.", "A shell's centre is the mean energy of the middle 80% of its filled states, over all its element's atoms, and its marks are the means around their 10% and 90% points. Its count includes its share of the bonds, so a formally empty shell has one too.", "Energies are from the Fermi level, and states are counted down to −12 eV, or −17 for Y 4d. A shell may have gaps between its marks, so its centre is a mean and needn't be a level. Weight in a distant band can pull a mark far out, and the centre too.", "Densities of states are of both spins, and are converged to about 5%, except beside narrow peaks and in dips. Those at the Fermi level are averaged over about 0.1 eV, so beside a steep edge they take in its tail.", "The d shell of Y is wide enough to take in part of the neighbours' states, so its weight in the filled states and at the Fermi level can be too high.", "These states are calculated without spin–orbit coupling, which would split Au 5d."], "caution": "Some of these results are doubtful; see the notes after them.", "values": {"filled_shells": {"Y 4d": {"electrons_per_atom": 2.3, "centre_eV": -3.32, "lower_mark_eV": -6.5, "upper_mark_eV": -0.3}, "Au 5d": {"electrons_per_atom": 9.7, "centre_eV": -4.66, "lower_mark_eV": -6.2, "upper_mark_eV": -3.0}}, "states_at_the_fermi_level_per_eV_per_atom": 0.33, "mean_states_per_eV_per_atom_in_ranges_from_the_fermi_level": {"−1.5 to 0 eV": 0.31, "−0.3 to 0 eV": 0.34, "0 to 0.3 eV": 0.32, "0 to 1.5 eV": 0.31}, "shares_at_the_fermi_level_percent": {"Y 4d": 27, "Au 5d": 16, "the rest": 56}, "states_at_the_fermi_level_per_eV_per_atom_of_its_element": {"Y 4d": 0.72, "Au 5d": 0.072}}, "structure": {"cell": {"a": 9.163, "b": 4.29, "c": 8.556, "beta": 117.6}, "sites": [["Y", "2a", 0, 0, 0], ["Mg", "2c", 0, 0, 0.5], ["Au", "4i", 0.2459, 0, 0.8601], ["Au", "4i", 0.2497, 0, 0.384], ["Au", "4i", 0.4945, 0, 0.2539]], "relaxed_in": "r²SCAN", "starting_structure": "a calculated one from the Alexandria database"}, "ground_state": {"method": "r²SCAN", "program": "our DFT code", "energy_above_hull_meV_per_atom": 38, "magnetic_order": "none"}, "notes_on_the_results": {"notes": ["Within 1.5 eV of the Fermi level the density of states, per eV and atom and averaged over about 0.1 eV, is highest (0.36) at −0.60 eV. Within 1.5 eV of the Fermi level it is lowest (0.24) at the lower end of that range.", "The rest of the states lies in shells that aren't named, such as most elements' outer s, or in no orbital, as between the atoms. At the Fermi level it is so large that the named shells are a poor description. Most metals' empty p shells aren't projected on, so their neighbours' counts and shares take in part of that weight."]}, "run_times": {"this_property": ["Our DFT code, r²SCAN single point with density of states (8 atoms, 10×10×10 k-mesh, 18×18×18 k-mesh for the density of states): 92 s on 16 vCPUs (AMD EPYC)."]}}